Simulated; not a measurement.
{"formula": "C18H12CuS12", "space_group": "P-1", "property": "orbital make-up of the electronic states", "method": {"name": "r²SCAN+rVV10, with Löwdin's projections of the states", "program": "our DFT code", "known_error": "In our tests on 61 crystals, our DFT code and VASP agreed within 0.05 eV on a centre and 1 point on a share nine times in ten, but another choice of orbitals often changes a share by 10 to 60% of itself, and typically moves a centre by 0.1 eV, or by 0.3 for an early metal's d and 0.7 for a metal's p."}, "notes": ["Our DFT code projects the states on free atoms' orbitals, made orthogonal by Löwdin's method, and our own script averages over energy, so counts and shares are approximate.", "A shell's centre is the mean energy of the middle 80% of its filled states, over all its element's atoms, and its marks are the means around their 10% and 90% points. Its count includes its share of the bonds, so a formally empty shell has one too.", "Energies are from the Fermi level, and states are counted down to −12 eV, or −17 for C 2p and S 3p. A shell may have gaps between its marks, so its centre is a mean and needn't be a level. Weight in a distant band can pull a mark far out, and the centre too.", "Densities of states are of both spins, and are converged to about 5%, except beside narrow peaks and in dips. Those at the Fermi level are averaged over about 0.1 eV, so beside a steep edge they take in its tail.", "The rest of the states lies in shells that aren't named, such as most elements' outer s, or in no orbital, as between the atoms. Most metals' empty p shells aren't projected on, so their neighbours' counts and shares take in part of that weight.", "The remaining notes are on the crystal's structure and ground state.", "Without a U, r²SCAN+rVV10 can turn an insulating salt or complex with moments into a metal.", "r²SCAN+rVV10 can give a metal moments that are too large, or that the real one lacks, and can choose the wrong order."], "values": {"filled_shells": {"Cu 3d": {"electrons_per_atom": 9.5, "centre_eV": -3.39, "lower_mark_eV": -4.8, "upper_mark_eV": -2.2}, "C 2p": {"electrons_per_atom": 3.1, "centre_eV": null, "lower_mark_eV": null, "upper_mark_eV": -3.2}, "H 1s": {"electrons_per_atom": 0.7, "centre_eV": -6.31, "lower_mark_eV": -10.4, "upper_mark_eV": -3.4}, "S 3p": {"electrons_per_atom": 4.0, "centre_eV": -4.81, "lower_mark_eV": -9.2, "upper_mark_eV": -1.6}}, "states_at_the_fermi_level_per_eV_per_atom": 0.064, "mean_states_per_eV_per_atom_in_ranges_from_the_fermi_level": {"−1.5 to 0 eV": 0.11, "−0.3 to 0 eV": 0.072, "0 to 0.3 eV": 0.086, "0 to 1.5 eV": 0.046}, "shares_at_the_fermi_level_percent": {"S 3p": 60, "C 2p": 34, "H 1s": 1, "Cu 3d": 1, "the rest": 4}, "states_at_the_fermi_level_per_eV_per_atom_of_its_element": {"Cu 3d": 0.029, "C 2p": 0.052, "H 1s": 0.003, "S 3p": 0.14}}, "structure": {"cell": {"a": 6.394, "b": 7.232, "c": 12.006, "alpha": 89.85, "beta": 96.87, "gamma": 103.83}, "sites": [["Cu", "1a", 0, 0, 0], ["C", "2i", 0.1039, 0.1145, 0.2529], ["C", "2i", 0.1051, 0.5824, 0.1819], ["C", "2i", 0.2317, 0.5413, 0.0855], ["C", "2i", 0.2792, 0.6315, 0.2789], ["C", "2i", 0.3057, 0.1119, 0.223], ["C", "2i", 0.3707, 0.2151, 0.4329], ["C", "2i", 0.462, 0.2745, 0.5403], ["C", "2i", 0.4757, 0.5766, 0.1321], ["C", "2i", 0.477, 0.6301, 0.2517], ["H", "2i", 0.0236, 0.5417, 0.8019], ["H", "2i", 0.0286, 0.7013, 0.1633], ["H", "2i", 0.1699, 0.3939, 0.0551], ["H", "2i", 0.2111, 0.6338, 0.0152], ["H", "2i", 0.4226, 0.3089, 0.9111], ["H", "2i", 0.4623, 0.5511, 0.8761], ["S", "2i", 0.095, 0.1758, 0.3913], ["S", "2i", 0.1298, 0.9397, 0.839], ["S", "2i", 0.2609, 0.6892, 0.4165], ["S", "2i", 0.3068, 0.3126, 0.6437], ["S", "2i", 0.3435, 0.0533, 0.0905], ["S", "2i", 0.4779, 0.8279, 0.6704]], "relaxed_in": "r²SCAN+rVV10", "starting_structure": "a measured one from the Crystallography Open Database"}, "ground_state": {"method": "r²SCAN+rVV10", "program": "our DFT code", "energy_above_hull_meV_per_atom": 199, "magnetic_order": "antiferromagnetic"}, "notes_on_the_results": {"notes": ["Part of C 2p lies far down, among the s bands, which pull its lower mark down to −13.7 eV, and can pull its centre too, which comes out at −7.10 eV, so neither is given as a value.", "Within 1.5 eV of the Fermi level the density of states, per eV and atom and averaged over about 0.1 eV, is highest (0.19) at +0.40 eV. It stays above half of that from +0.23 to +0.53 eV. Within 1.5 eV of the Fermi level it is lowest (0.000) at +1.20 eV.", "The remaining notes are on the crystal's structure and ground state.", "The ground state's Fermi level lies about 0.6 eV below a gap of about 1.2 eV, with 6 holes between them for every 86 atoms."]}, "run_times": {"this_property": ["Our DFT code, r²SCAN+rVV10 single point with density of states (86 atoms, 60 k-points, 336-point k-mesh for the density of states, spin-polarised): 12 min on 16 vCPUs (AMD EPYC)."]}}